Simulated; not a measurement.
{"formula": "YTaO4", "space_group": "P2/c", "property": "an insulator's band gap by Slater's half-occupation idea, a semilocal stand-in for GW", "method": {"name": "the DFT-1/2 method, starting from the crystal as relaxed in r²SCAN", "program": "VASP 6.6.1; Quantum ESPRESSO 7.5 for the free atoms' tabulated potentials", "run_in": "PBEsol-1/2", "in_general": "Ferreira, Marques and Teles's method (2008) adds to PBEsol the change in an atom's potential on losing half an electron, cut off to give the widest gap. It is self-consistent, without spin–orbit coupling. Against Tran and Blaha's measured gaps (2017), ours average 0.3 eV too wide for 32 semiconductors (at worst 1.0), and too narrow for five wide-gap oxides (0.5), seven wide-gap halides (1.0), and copper(I) oxide and halides (0.9). Quantum ESPRESSO's atomic code gives that change in the potential, and VASP the levels. Our own scripts trim the change, add it to the PAW data, choose the shells and radii, and find the band edges.", "caveats": ["Its base functional and its rule for d shells were kept here partly because the alternatives overshot measured gaps further, and this crystal may have been among those compared."]}, "values": {"band_gap_in_PBEsol-1/2_in_eV": 5.97, "excess_of_the_least_direct_gap_over_the_band_gap_in_PBEsol-1/2_in_eV": 0.3}, "structure": {"cell": {"a": 5.115, "b": 5.459, "c": 5.305, "beta": 96.46}, "sites": [["Y", "2e", 0, 0.234, 0.25], ["Ta", "2f", 0.5, 0.6947, 0.25], ["O", "4g", 0.2512, 0.0841, 0.5994], ["O", "4g", 0.2683, 0.4367, 0.9925]], "relaxed_in": "r²SCAN", "starting_structure": "a measured one from the Crystallography Open Database"}, "notes_on_the_results": {"notes": ["Band gap in PBEsol-1/2, by VASP, on the structure that r²SCAN gave: 5.97 eV, indirect, from Γ to a point near k = (0.33, 0.5, 0.37). The least direct gap is 6.27 eV, at Γ. Here k is in the reciprocal axes of the conventional cell.", "In plain PBEsol, the valence top's projection on the atoms' orbitals is 97% O p. Half an electron was taken from O 2p.", "The radius was scanned on a coarser k-mesh, where plain PBEsol gives a gap of 4.05 eV. With O 2p's potential cut off at 1.24, 1.45 and 1.70 Å, the gap is 5.79, 5.97 and 5.66 eV, so 1.42 Å was taken, at the peak of a curve through those.", "With the correction, the projection is 98% O p at the valence top, and 83% Ta d at the conduction bottom.", "Band gap in r²SCAN itself, by our DFT code in the ground state: 4.59 eV, indirect, from Γ to a point near k = (0.34, 0.5, 0.36)."]}, "run_times": {"this_calculation": ["VASP, PBEsol-1/2 ground state and band-edge search, with the coarser runs that choose the correction (12 atoms, 72 k-points): 6.1 min on 16 vCPUs (AMD EPYC)."]}}